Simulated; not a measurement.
{"formula": "SrMgCu2Zn", "space_group": "Imm2", "property": "optical response and colour of a metal", "method": {"name": "r²SCAN", "program": "dft", "known_error": "In our tests on 21 metals, its reflectance near 633 nm missed the measured one by 4 percentage points in the median, but by 19 to 28 in copper, TiN and AuAl₂, and in an earlier test by 38 in VN."}, "notes": ["The spectrum is that of independent particles, without local fields or spin–orbit coupling. The free electrons' damping isn't calculated, but taken as 0.1 eV. The transitions between bands are smeared by 0.1 eV, and their lifetimes, which would smooth peaks and dips, are left out.", "A reflectance is a flat surface's at normal incidence, and the colour is that of its mirror reflection in daylight. They and ε are means over polarisations. The film is free-standing and has that mean ε, and the sunlight is AM1.5G. The sphere is far smaller than the wavelength, and a value for a range is a mean over photon energy.", "r²SCAN puts the filled d bands of Cu too high, so any transitions from them begin too low, in a true metal by some tenths of an eV.", "The lowest plasmon is taken as the first energy at which ε₁ rises through zero with an ε₂ under 2, or under 5 if that zero is sharp. The strongest peak of energy loss can lie far higher. Over 8 eV ε₁ often grazes zero, so the plasmon can be many eV wide, and another zero could have counted. Its energy hasn't been tested against measurement."], "structure": {"cell": {"a": 4.053, "b": 4.272, "c": 11.619}, "sites": [["Sr", "2a", 0, 0, 0], ["Mg", "2b", 0, 0.5, 0.2418], ["Cu", "2a", 0, 0, 0.6012], ["Cu", "2b", 0, 0.5, 0.7396], ["Zn", "2a", 0, 0, 0.3828]], "relaxed_in": "r²SCAN", "starting_structure": "a calculated one from the Alexandria database"}, "values": {"unscreened_plasma_energy_of_free_electrons_eV": 5.6, "least_unscreened_plasma_energy_over_polarisations_eV": 5.54, "polarisation_of_plasmon_and_onset": "none, as they are those of the mean ε", "lowest_plasmon_eV": 10.76, "interband_onset_eV": null, "reflectance_percent": {"450 nm": 58, "550 nm": 75, "633 nm": 76, "650 nm": 76}, "permittivity_at_633_nm": {"ε1": -15, "ε2": 11}, "interband_ε2": {"0.5 eV": 106, "0.75 eV": 56, "1 eV": 33, "1.25 eV": 22, "1.5 eV": 13, "2 eV": 9.6, "3 eV": 6.2, "5 eV": 2.7}, "plasmonic_quality_−ε1/ε2_at_633_nm": 1.4, "colour_CIELAB": {"L*": 89, "a*": -3, "b*": 13, "C*": 13}, "sunlight_absorbed_by_an_opaque_piece_percent": 24, "daylight_through_a_10_nm_film_percent": 40, "width_of_hyperbolic_range_eV": 0.0, "absorption_of_a_small_sphere_in_water_um2_per_um3": {"400 to 700 nm": 29, "700 to 1350 nm": 3.3}, "mean_interband_ε2_from_800_to_2500_nm": 40}, "ground_state": {"method": "r²SCAN", "program": "dft", "energy_above_hull_meV_per_atom": 113, "magnetic_order": "none"}, "notes_on_the_results": {"notes": ["The free electrons' plasma energy is 5.60 eV (5.5 along a, 5.7 along b and 5.6 along c). With the transitions between bands, the lowest plasmon lies at 10.76 eV, where the mean ε₁ rises through zero and ε₂, with the free electrons' part, is 0.86. By axis, the lowest plasmons are: 7.31 eV along a, none under 8 eV along b and none under 8 eV along c.", "The mean ε₂ of the transitions between bands is already over 1 at 0.3 eV, the lowest energy that is looked at, so no onset is given. A clear window, in which it stays under 1 just above the plasmon, is looked for only where the plasmon lies under 5 eV.", "At 633 nm, by axis, ε is −15 + 11i along a, −14 + 13i along b and −17 + 8.0i along c. Depending on the polarisation, it reflects 75% along a, 72% along b and 82% along c, a contrast of 10 points.", "The absorption of a small sphere of it in water has no strong, clear peak between 0.5 and 5 eV, but rises to 152 μm² per μm³ by 5 eV. The sphere's plasmon needs ε₁ near −3.5 and a small ε₂.", "From 7.31 eV to 7.42 eV, ε₁ is negative for one polarisation and positive for another. But to count as hyperbolic it has to be larger in size than ε₂ in both, and no such range is 0.05 eV wide. Within that stretch it comes nearest at 7.36 eV, where ε is 0.05 + 1.8i along a, −0.38 + 2.0i along b and −0.64 + 1.5i along c."]}, "run_times": {"this_property": ["r²SCAN single point with independent-particle optics (5 atoms, 576 k-points, 72 bands, k·p interpolation between the k-points): 2.0 min on 4 vCPUs (Intel Xeon)."]}}